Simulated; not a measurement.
{"formula": "RbZn4As3", "space_group": "R-3m", "property": "band gap", "method": {"name": "HSE06, without phonons or spin–orbit coupling, but for the values that name the coupling", "program": "dft", "known_error": "In our tests on 27 semiconductors to which it gave under 1 eV, HSE06 missed the measured gap by 0.2 eV on average."}, "notes": ["The change that spin–orbit coupling makes to the gap is from HSE06 made self-consistent with it.", "In our tests on 16 gaps under 4 eV, HSE06 with the coupling was 0.2 eV narrower than measured on average, and it can be 1 eV narrower in an ionic crystal."], "caution": "The crystal's structure or ground state is in some doubt; see the notes after the results.", "values": {"band_gap_eV": 0.63, "gap_type": "direct", "valence_top_at": "Γ", "conduction_bottom_at": "Γ", "least_direct_gap_eV": 0.63, "band_gap_with_spin_orbit_eV": 0.52, "least_direct_gap_with_spin_orbit_eV": 0.52}, "measured": ["Measured on RbZn4As3 (P4/mmm): band gap 0.58 eV (polycrystal, Arrhenius fit of intrinsic resistivity above 595 K)."], "structure": {"cell": {"a": 4.168, "c": 35.956}, "sites": [["Rb", "3a", 0, 0, 0], ["Zn", "6c", 0, 0, 0.196], ["Zn", "6c", 0, 0, 0.4172], ["As", "3b", 0, 0, 0.5], ["As", "6c", 0, 0, 0.2636]], "relaxed_in": "r²SCAN", "starting_structure": "a guess, made by putting other elements into another crystal's structure, and relaxing or resizing it with learned potentials"}, "ground_state": {"method": "r²SCAN", "program": "dft", "energy_above_hull_meV_per_atom": 20, "band_gap_eV": 0.29, "magnetic_order": "none"}, "notes_on_the_results": {"notes": ["The remaining notes are on the crystal's structure and ground state.", "The crystal lies 20 meV per atom above another structure of this formula, a measured one (COD 4326074) in space group P4/mmm."]}, "run_times": {"this_property": ["HSE06 single point with band energies, 2 runs (8 atoms, 100 k-points): 21 s (bands at 2 k-points) and 35 s (bands at 3 k-points) on 16 vCPUs.", "r²SCAN+SOC single point with band energies (8 atoms, 100 k-points, with a search for the band edges over many further k-points): 11 s on 16 vCPUs (Intel Xeon).", "HSE06+SOC single point (8 atoms, 100 k-points): 71 s on 16 vCPUs (AMD EPYC).", "HSE06+SOC single point with band energies (8 atoms, 100 k-points, bands at 3 k-points): 3.1 min on 32 vCPUs (Intel Xeon).", "Together these used 2.3 vCPU-hours."]}}